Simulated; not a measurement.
{"formula": "Y2RhPt", "space_group": "Pmc2_1", "property": "optical response and colour of a metal", "method": {"name": "r²SCAN", "program": "dft", "known_error": "In our tests on 21 metals, its reflectance near 633 nm missed the measured one by 4 percentage points in the median, but by 19 to 28 in copper, TiN and AuAl₂, and in an earlier test by 38 in VN."}, "notes": ["The spectrum is that of independent particles, without local fields or spin–orbit coupling. The free electrons' damping isn't calculated, but taken as 0.1 eV. The transitions between bands are smeared by 0.1 eV, and their lifetimes, which would smooth peaks and dips, are left out.", "A reflectance is a flat surface's at normal incidence, and the colour is that of its mirror reflection in daylight. They and ε are means over polarisations. The film is free-standing and has that mean ε, and the sunlight is AM1.5G. The sphere is far smaller than the wavelength, and a value for a range is a mean over photon energy.", "The lowest plasmon is taken as the first energy at which ε₁ rises through zero with an ε₂ under 2, or under 5 if that zero is sharp. The strongest peak of energy loss can lie far higher. Over 8 eV ε₁ often grazes zero, so the plasmon can be many eV wide, and another zero could have counted. Its energy hasn't been tested against measurement."], "structure": {"cell": {"a": 4.35, "b": 5.604, "c": 7.081}, "sites": [["Y", "2a", 0, 0.1126, 0], ["Y", "2b", 0.5, 0.3872, 0.359], ["Rh", "2a", 0, 0.4152, 0.6337], ["Pt", "2b", 0.5, 0.1053, 0.7208]], "relaxed_in": "r²SCAN", "starting_structure": "a calculated one from the Open Quantum Materials Database"}, "values": {"unscreened_plasma_energy_of_free_electrons_eV": 3.25, "least_unscreened_plasma_energy_over_polarisations_eV": 3.07, "polarisation_of_plasmon_and_onset": "none, as they are those of the mean ε", "lowest_plasmon_eV": 11.47, "interband_onset_eV": null, "reflectance_percent": {"450 nm": 52, "550 nm": 50, "633 nm": 54, "650 nm": 54}, "permittivity_at_633_nm": {"ε1": -0.29, "ε2": 19}, "interband_ε2": {"0.5 eV": 61, "0.75 eV": 33, "1 eV": 34, "1.25 eV": 31, "1.5 eV": 26, "2 eV": 19, "3 eV": 14, "5 eV": 6.9}, "plasmonic_quality_−ε1/ε2_at_633_nm": 0.01, "colour_CIELAB": {"L*": 77, "a*": 2, "b*": -1, "C*": 2}, "sunlight_absorbed_by_an_opaque_piece_percent": 44, "daylight_through_a_10_nm_film_percent": 25, "width_of_hyperbolic_range_eV": 0.0, "absorption_of_a_small_sphere_in_water_um2_per_um3": {"400 to 700 nm": 15, "700 to 1350 nm": 5.0}, "mean_interband_ε2_from_800_to_2500_nm": 34}, "ground_state": {"method": "r²SCAN", "program": "dft", "energy_above_hull_meV_per_atom": 24, "magnetic_order": "none"}, "notes_on_the_results": {"notes": ["The free electrons' plasma energy is 3.25 eV (3.3 along a, 3.1 along b and 3.4 along c). The mean ε₁ first rises through zero at 0.75 eV, but with an ε₂ of 36 that is too damped to count as a plasmon. The lowest zero that is sharp, or has little loss, is the plasmon at 11.47 eV.", "The mean ε₂ of the transitions between bands is already over 1 at 0.3 eV, the lowest energy that is looked at, so no onset is given. A clear window, in which it stays under 1 just above the plasmon, is looked for only where the plasmon lies under 5 eV.", "At 633 nm, by axis, ε is −0.18 + 21i along a, 1.6 + 19i along b and −2.3 + 19i along c. Depending on the polarisation, it reflects 54% along a, 51% along b and 55% along c, a contrast of 4 points.", "The absorption of a small sphere of it in water has no strong, clear peak between 0.5 and 5 eV, but rises to 74 μm² per μm³ by 5 eV. The sphere's plasmon needs ε₁ near −3.5 and a small ε₂.", "From 1.82 eV to 2.31 eV, ε₁ is negative for one polarisation and positive for another, and that is the widest of several such stretches. But to count as hyperbolic it has to be larger in size than ε₂ in both, and no such range is 0.05 eV wide. Within that stretch it comes nearest at 1.96 eV, where ε is −0.17 + 21i along a, 1.6 + 19i along b and −2.3 + 19i along c."]}, "run_times": {"this_property": ["r²SCAN single point with independent-particle optics (8 atoms, 320 k-points, 80-point k-mesh for the optics, 149 bands, k·p interpolation between the k-points): 1.7 min on 4 vCPUs (AMD EPYC)."]}}